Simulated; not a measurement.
{"formula": "Sr2TaIr4Ge3", "space_group": "P-4m2", "property": "relaxed structure and formation energy", "method": {"name": "r²SCAN", "program": "dft", "known_error": "On alloys and other crystals with few anions or none in our tests, it missed measured formation enthalpies by 0.05 eV per atom and volumes by 1.5% on average. Its competing phases and elements may have used any of our builds. Put on one zero, their energies agreed within 0.13 meV per atom in nine of ten, but about one magnetic run in fifty ended in another state."}, "notes": ["A learned potential took the relaxation's first steps, and DFT finished it. No distortion of lower symmetry was looked for, except any that an order of spins or orbitals brings, so the crystal may be unstable against one.", "The values with spin–orbit coupling rest on a further run, with no atom moved. All the others leave it out.", "The hull is built from a list of measured and predicted phases of these elements, in the same method. Most of those were relaxed by a learned potential and then loosely by DFT, which in a few left the potential's cell as it was.", "In our tests the cohesive energies of 22 transition metals missed by 0.4 eV per atom on average, and a compound carries its elements' errors in proportion.", "The states at the Fermi level are averaged over about 0.1 eV.", "A label such as Ir1 counts that element's sites, in the structure's order.", "Our list of phases has no other structure of this formula, so none was compared."], "structure": {"cell": {"a": 4.221, "c": 10.798}, "sites": [["Sr", "2g", 0, 0.5, 0.2609], ["Ta", "1a", 0, 0, 0], ["Ir", "1c", 0.5, 0.5, 0.5], ["Ir", "1d", 0, 0, 0.5], ["Ir", "2g", 0, 0.5, 0.866], ["Ge", "1b", 0.5, 0.5, 0], ["Ge", "2g", 0, 0.5, 0.6227]], "relaxed_in": "r²SCAN", "before_relaxation": {"source": "a calculated one from the Alexandria database", "space_group": "P-4m2", "cell": {"a": 4.252, "c": 10.882}, "sites": [["Sr", "2g", 0, 0.5, 0.2608], ["Ta", "1a", 0, 0, 0], ["Ir", "1c", 0.5, 0.5, 0.5], ["Ir", "1d", 0, 0, 0.5], ["Ir", "2g", 0, 0.5, 0.8656], ["Ge", "1b", 0.5, 0.5, 0], ["Ge", "2g", 0, 0.5, 0.6238]]}}, "values": {"formation_energy_eV_per_atom": -0.649, "energy_above_hull_meV_per_atom": 80, "cohesive_energy_eV_per_atom": 5.82, "band_gap_eV": 0.0, "states_at_fermi_level_per_eV_per_atom": 0.54, "unenhanced_sommerfeld_coefficient_mJ_per_K2_per_mol_of_atoms": 1.28, "density_g_per_cm3": 11.59, "volume_Å3_per_atom": 19.24, "magnetic_order": "none", "formation_energy_with_spin_orbit_eV_per_atom": -0.639, "band_gap_with_spin_orbit_eV": 0.0, "states_at_fermi_level_with_spin_orbit_per_eV_per_atom": 0.47, "dimensions_of_bonding": 3, "is_polar": false, "nearest_neighbours_Å": {"Ir–Ge": 2.49, "Ta–Ir": 2.56, "Sr–Ge": 3.24}, "neighbours": {"Sr": "6 Ge (4 at 3.24 and 2 at 3.52 Å), 8 Ir (4 at 3.28 and 4 at 3.34 Å) and 2 Ta at 3.52 Å [1 more Ge at 3.91 Å]", "Ta": "4 Ir at 2.56 Å, 4 Ge at 2.98 Å and 4 Sr at 3.52 Å [distorted cuboctahedron]", "Ir1 and Ir2": "4 Ge at 2.49 Å, 4 Ir at 2.98 Å and 4 Sr at 3.34 Å", "Ir3": "2 Ta at 2.56 Å, 3 Ge (2 at 2.56 and 1 at 2.63 Å) and 4 Sr at 3.28 Å", "Ge1": "4 Ir at 2.56 Å, 4 Ta at 2.98 Å and 4 Sr at 3.52 Å [distorted cuboctahedron]", "Ge2": "5 Ir (4 at 2.49 and 1 at 2.63 Å) and 4 Sr at 3.24 Å"}, "shortest_distances_of_other_pairs_Å": {"Ge–Ge": 3.99}, "lowest_mixture_of_other_formulas": [{"formula": "SrIr2Ge2", "space_group": "I4/mmm", "share_of_atoms": 0.375, "formation_energy_eV_per_atom": -0.721, "structure_is_from": "the Materials Project"}, {"formula": "TaIr3", "space_group": "Pm-3m", "share_of_atoms": 0.3, "formation_energy_eV_per_atom": -0.751, "structure_is_from": "the Materials Project"}, {"formula": "SrGe", "space_group": "Cmcm", "share_of_atoms": 0.25, "formation_energy_eV_per_atom": -0.721, "structure_is_from": "the Materials Project"}, {"formula": "TaIrGe", "space_group": "F-43m", "share_of_atoms": 0.075, "formation_energy_eV_per_atom": -0.703, "structure_is_from": "Alexandria"}], "energy_above_that_mixture_meV_per_atom": 80}, "notes_on_the_results": {"notes": ["The formation energy is relative to fcc Sr (ferromagnetic in r²SCAN, unlike the real metal; the moments lower that metal by about 8 meV per Sr atom), bcc Ta, fcc Ir and diamond Ge.", "No lower state came from starting with parallel or opposed spins."]}, "run_times": {"relaxation_and_ground_state": ["The learned potential PET-MAD, first guess at the structure, which DFT may not use (10 atoms): 11 s on 4 vCPUs (Intel Xeon).", "r²SCAN single point, 8 runs (10 atoms): from 11 s (216 k-points, light settings) to 89 s (196 k-points, spin-polarised, light settings) on 4 vCPUs (Intel Xeon), summing to 4.9 min.", "r²SCAN single point, 4 runs (20 atoms, spin-polarised, light settings): from 27 s (98 k-points) to 65 s (108 k-points) on 16 vCPUs (Intel Xeon), summing to 2.9 min.", "r²SCAN relaxation (10 atoms, 196 k-points, 5 steps): 38 s on 4 vCPUs (Intel Xeon).", "r²SCAN single point with band energies (10 atoms, 256 k-points, bands at 115 k-points): 14 s on 16 vCPUs (AMD EPYC).", "r²SCAN single point with density of states (10 atoms, 147 k-points, 1,176-point k-mesh for the density of states): 11 s on 16 vCPUs (AMD EPYC).", "r²SCAN+SOC single point with density of states (10 atoms, 147 k-points, 1,176-point k-mesh for the density of states): 59 s on 16 vCPUs (Intel Xeon).", "Together these used 91 vCPU-minutes."]}}